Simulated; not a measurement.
{"formula": "Zr3O3N2", "space_group": "Cmcm", "property": "dielectric response", "method": {"name": "r²SCAN perturbation theory, at 0 K", "program": "dft"}, "notes": ["The indices and the reflectance, at normal incidence, hold well below the gap and above the vibrations, and the polarisability is by Clausius and Mossotti's relation. A single permittivity is a mean over directions, and the single index and the reflectance follow from the mean electronic permittivity. The principal indices are listed lowest first, and the birefringence is their spread.", "Tensors have x along a and y in the plane of a and b, and a Born tensor is that of the atom at its site's listed position, with a row for each direction of the field. An element's sites are numbered in the structure's order.", "The listed frequencies are harmonic, at Γ and transverse, with each degenerate set given once. Stability away from Γ wasn't calculated.", "The remaining notes are on the crystal's structure and ground state.", "The gap in r²SCAN is typically 20 to 30% too narrow, by our tests."], "caution": "Some of these results are doubtful; see the notes after them.", "structure": {"cell": {"a": 4.048, "b": 10.643, "c": 10.646}, "sites": [["Zr", "4c", 0, 0.1909, 0.25], ["Zr", "8f", 0, 0.1434, 0.5577], ["O", "4c", 0, 0.753, 0.25], ["O", "8f", 0, 0.0436, 0.1156], ["N", "8f", 0, 0.2987, 0.0789]], "relaxed_in": "r²SCAN", "starting_structure": "a calculated one from the Materials Project"}, "values": {"static_permittivity": 19.0, "electronic_permittivity": 5.36, "ionic_permittivity": 13.6, "refractive_index": 2.32, "principal_refractive_indices": [2.205, 2.296, 2.441], "birefringence": 0.237, "reflectance_below_the_gap": 0.158, "electronic_polarisability_Å3_per_formula_unit": 16.2, "static_permittivity_tensor": [[18.8, 0, 0], [0, 13.3, 0], [0, 0, 24.7]], "electronic_permittivity_tensor": [[5.96, 0, 0], [0, 4.86, 0], [0, 0, 5.27]], "born_charges_e": [{"site": "Zr1", "mean": 5.31, "tensor": [[4.53, 0, 0], [0, 4.1, 0], [0, 0, 7.29]]}, {"site": "Zr2", "mean": 4.99, "tensor": [[5.68, 0, 0], [0, 5.13, 0.14], [0, -0.25, 4.16]]}, {"site": "O1", "mean": -2.75, "tensor": [[-3.95, 0, 0], [0, -1.3, 0], [0, 0, -3.0]]}, {"site": "O2", "mean": -2.72, "tensor": [[-0.94, 0, 0], [0, -4.19, -0.43], [0, -0.95, -3.04]]}, {"site": "N", "mean": -3.55, "tensor": [[-5.03, 0, 0], [0, -2.35, 0.19], [0, 0.15, -3.26]]}], "infrared_active_frequencies_cm-1": [114, 165, 199, 222, 246, 277, 305, 321, 330, 397, 434, 459, 480, 547, 587, 632, 640, 708], "permittivity_that_each_adds": [0.23, 0.01, 0.03, 0.11, 0.25, 1.23, 4.72, 0.02, 0.01, 1.17, 3.84, 0.12, 1.43, 0.15, 0.19, 0.02, 0.03, 0.05], "other_optical_frequencies_cm-1": [114, 123, 131, 145, 164, 173, 197, 207, 211, 229, 230, 291, 308, 357, 393, 457, 475, 476, 511, 516, 516, 546, 575, 610, 640, 699, 707], "highest_polar_longitudinal_frequency_cm-1": 782}, "ground_state": {"method": "r²SCAN", "program": "dft", "energy_above_hull_meV_per_atom": 7, "magnetic_order": "none"}, "notes_on_the_results": {"notes": ["The k-mesh may be coarse for the vibrations. It wasn't refined further, since a small error in their forces would change the static permittivity by under 4%.", "Of the 13.6 that the ions add to the mean permittivity, 4.72 comes from the vibration at 305 cm⁻¹ (kinetic energy 66% O, 22% Zr and 12% N), 3.84 from that at 434 cm⁻¹ (44% O, 42% N and 14% Zr) and 1.43 from that at 480 cm⁻¹ (48% O and 42% N). The lowest vibration that adds 0.1 or more is at 114 cm⁻¹ (82% Zr), and adds 0.23. The polar vibrations' mean frequency, weighted by what each adds and taken over inverse squares, is 326 cm⁻¹.", "The lowest optical vibration's kinetic energy is 78% Zr and 17% O, and the highest one's 52% N and 44% O.", "The structure's symmetry forbids piezoelectricity."], "on_the_method": {"known_error": "In our tests against measurements, in r²SCAN, electronic permittivities over 5, in transition metals' compounds, were typically 16% too high (12 crystals), and static ones under 20 in those compounds were 13% off (10, mostly measured at room temperature)."}}, "run_times": {"this_property": ["r²SCAN DFPT Γ-point phonons, permittivity and Born charges with their ground state (16 atoms, 48 k-points, further k-points of its own for the field's response): 45 s on 16 vCPUs (AMD EPYC)."]}}